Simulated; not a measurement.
{"formula": "Y2Si2O7", "space_group": "Pnma", "property": "large polarons", "method": {"name": "r²SCAN, by Fröhlich's model and Feynman's solution of it, from the band masses, the Born charges and the vibrations at Γ", "program": "dft", "known_error": "In our tests on six simple semiconductors and halides, the electrons' coupling lay within 20% of the value that follows from measurements in five (listed by Devreese, arXiv:cond-mat/0004497) and was half of it in CuCl (whose measured phonon we took from memory), and holes, edges of d or f bands and compounds of Pb, Bi or Po weren't tested."}, "notes": ["Masses are in electron masses, at the polar phonons' energy from each band edge, and α is the Fröhlich coupling. The model leaves out short-range forces, which can trap a carrier whatever its α.", "The remaining notes are on the crystal's structure and ground state.", "The gap in r²SCAN is typically 20 to 30% too narrow, by our tests."], "caution": "Some of these results are doubtful; see the notes after them.", "values": {"electron_frohlich_coupling": 2.2, "electron_polaron_binding_meV": 156, "electron_polaron_mass_m_e": 0.74, "hole_frohlich_coupling": 8.23, "hole_polaron_binding_meV": null, "hole_polaron_mass_m_e": null, "mean_longitudinal_polar_phonon_meV": 69}, "structure": {"cell": {"a": 13.68, "b": 8.154, "c": 5.032}, "sites": [["Y", "8d", 0.1255, 0.0096, 0.1605], ["Si", "4c", 0.1812, 0.25, 0.6222], ["Si", "4c", 0.4595, 0.25, 0.1246], ["O", "4c", 0.0797, 0.25, 0.4391], ["O", "4c", 0.1552, 0.25, 0.9336], ["O", "4c", 0.3995, 0.25, 0.8482], ["O", "8d", 0.0476, 0.5812, 0.7913], ["O", "8d", 0.2328, 0.0858, 0.5115]], "relaxed_in": "r²SCAN", "starting_structure": "a calculated one from the Materials Project"}, "ground_state": {"method": "r²SCAN", "program": "dft", "energy_above_hull_meV_per_atom": 5, "magnetic_order": "none"}, "notes_on_the_results": {"notes": ["ε∞ is 3.12 and ε₀ is 9.69, and 1/ε∞ − 1/ε₀, as a mean over directions, is 0.218. The longitudinal polar modes that screen most lie between 38 and 132 meV. One mean stands for them only roughly.", "Electrons, at Γ: the conductivity mass is 0.48, and α uses ⟨√m⟩² = 0.48. Summed over the polar modes, α is 2.20, and with a mean phonon of 69 meV the length √(ħ/2mω) is 10.7 Å. The polaron is bound by 156 meV, and its mass is 0.74.", "Holes, at Γ: the conductivity mass is 5.1, and α uses ⟨√m⟩² = 6.7, over 2 bands. Summed over the polar modes, α is 8.23, and with a mean phonon of 69 meV the length √(ħ/2mω) is 2.9 Å. The polaron is bound by 694 meV, and its mass is 1200. With the band's anisotropy, the coupling is taken to add to the polaron's mass as α = 11.56 would in a round band. The bands' mixing, which is left out, would make the polaron heavier. By direction and band, the masses run from about 2.5 to 86 or more, so one mass stands for them only roughly. The polaron's binding and mass count as no value, since so strongly coupled a carrier may well trap itself and hop, which a large polaron's model doesn't describe.", "The remaining notes are on the crystal's structure and ground state.", "The crystal lies 5 meV per atom above another structure of this formula, a measured one (COD 2013549) in space group C2/m."]}, "run_times": {"this_property": ["r²SCAN DFPT Γ-point phonons, permittivity and Born charges with their ground state (44 atoms, 24 k-points, further k-points of its own for the field's response): 2.3 min on 16 vCPUs (AMD EPYC).", "r²SCAN single point with band energies (44 atoms, 24 k-points, bands at 56 k-points): 30 s on 16 vCPUs (AMD EPYC).", "Together these used 45 vCPU-minutes."]}}